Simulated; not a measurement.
{"formula": "Si2H6Se", "space_group": "P4_32_12", "property": "electric field gradients and quadrupole couplings", "method": {"name": "r²SCAN+rVV10", "program": "dft", "known_error": "In our tests on 74 crystals, 83 quadrupole couplings of various elements lay typically 10% from the measured ones, and within 25% four times in five, though small ones can be far off."}, "notes": ["The gradients are for atoms at rest. Vzz is the tensor's principal value of largest size. A coupling is the size of eQVzz/h, for the isotope's tabulated quadrupole moment Q (Stone, IAEA, INDC(NDS)-0833, 2021). A site's number counts its element's sites in the structure's order.", "Our tests had no ²H.", "The remaining notes are on the crystal's structure and ground state.", "In a crystal of molecules, the gap in r²SCAN+rVV10 was typically 35 to 45% narrower than by G₀W₀ in our tests."], "structure": {"cell": {"a": 8.152, "c": 15.261}, "sites": [["Si", "8b", 0.0972, 0.2642, 0.1468], ["Si", "8b", 0.1607, 0.275, 0.6607], ["H", "8b", 0.0592, 0.756, 0.695], ["H", "8b", 0.0305, 0.3929, 0.6861], ["H", "8b", 0.1057, 0.0936, 0.338], ["H", "8b", 0.1033, 0.1569, 0.8853], ["H", "8b", 0.0842, 0.3848, 0.0747], ["H", "8b", 0.1827, 0.732, 0.3245], ["Se", "8b", 0.1268, 0.7879, 0.9913]], "relaxed_in": "r²SCAN+rVV10", "starting_structure": "a measured one from the Crystallography Open Database"}, "values": {"sites": {"Si1": {"Vzz_1e21_V_per_m2": 5.8, "asymmetry": 0.11}, "Si2": {"Vzz_1e21_V_per_m2": 5.46, "asymmetry": 0.1}, "H1": {"Vzz_1e21_V_per_m2": 1.4, "asymmetry": 0.01, "Vzz_axis": "towards a neighbouring Si", "isotope": "2H", "quadrupole_coupling_size_MHz": 0.097, "highest_NQR_line_MHz": 0.073}, "H2": {"Vzz_1e21_V_per_m2": 1.39, "asymmetry": 0.01, "Vzz_axis": "towards a neighbouring Si", "isotope": "2H", "quadrupole_coupling_size_MHz": 0.096, "highest_NQR_line_MHz": 0.072}, "H3": {"Vzz_1e21_V_per_m2": 1.37, "asymmetry": 0.0, "Vzz_axis": "at right angles to c (towards a neighbouring Si)", "isotope": "2H", "quadrupole_coupling_size_MHz": 0.095, "highest_NQR_line_MHz": 0.071}, "H4": {"Vzz_1e21_V_per_m2": 1.41, "asymmetry": 0.01, "Vzz_axis": "towards a neighbouring Si", "isotope": "2H", "quadrupole_coupling_size_MHz": 0.098, "highest_NQR_line_MHz": 0.073}, "H5": {"Vzz_1e21_V_per_m2": 1.4, "asymmetry": 0.0, "Vzz_axis": "towards a neighbouring Si", "isotope": "2H", "quadrupole_coupling_size_MHz": 0.097, "highest_NQR_line_MHz": 0.073}, "H6": {"Vzz_1e21_V_per_m2": 1.41, "asymmetry": 0.0, "Vzz_axis": "towards a neighbouring Si", "isotope": "2H", "quadrupole_coupling_size_MHz": 0.098, "highest_NQR_line_MHz": 0.073}, "Se": {"Vzz_1e21_V_per_m2": -30.4, "asymmetry": 0.43}}}, "ground_state": {"method": "r²SCAN+rVV10", "program": "dft", "energy_above_hull_meV_per_atom": 0, "magnetic_order": "none"}, "notes_on_the_results": {"notes": ["The remaining notes are on the crystal's structure and ground state.", "Its volume ends 6% smaller than in the measured structure from which it began. The calculation leaves out thermal and zero-point expansion."]}, "run_times": {"this_property": ["r²SCAN+rVV10 single point with electric field gradients (72 atoms, 75 k-points): 41 s on 16 vCPUs (Intel Xeon)."]}}